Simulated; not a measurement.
{"title": "CH₂F₂ breaking its C–F bond, on bare rutile TiO₂(110)", "sort": "an etchant's dissociation", "process": "chemical etching, by neutral molecules or atoms in a vacuum, with no ions, light or solvent", "equation": "the surface + CH₂F₂(g) → CH₂F (on 1 O and 1 Ti) + F (on 1 Ti)", "notation": "A star marks an atom that is bound to the rest of the solid, a dot a dangling bond, and (g) one molecule or atom in the gas.", "surface": "bare rutile TiO₂(110).", "molecules": ["CH₂F₂, difluoromethane"], "series": [{"series": "A molecule breaks one of its bonds on a bare surface (the surface: bare rutile TiO₂(110))", "what_changes": "the etchant", "here": "CH₂F₂"}, {"series": "A molecule breaks one of its bonds on a bare surface (the etchant: CH₂F₂)", "what_changes": "the surface and its site", "here": "bare rutile TiO₂(110)"}], "method": {"slab": "The slab was cut from the bulk crystal, with 3 trilayers, of which the lowest is held. Its back has split water, which stands in for the crystal below. For this record DFT relaxed all but the 54 held atoms of the slab's 126 (Ti₃₆H₁₂O₇₈), in a periodic cell of 10.97 by 10.97 Å at 72° (1.15 nm²) that is 25 Å high.", "dft": "Plane-wave PAW DFT, with a cutoff of 570 eV (around which the plane waves fade out), a 2×2 mesh of k-points shifted from Γ by 0.5 and 0.5 of a step, Gaussian smearing of 0.01 eV and a dipole correction. Each gas is one molecule in a box, at the same cutoff. Structures were converged on r²SCAN+rVV10's own forces, to 0.03 eV/Å unless a doubt says otherwise, by our optimiser, in which a learned potential only chooses the next point. Each energy is then a single point with a search for lower electronic states, magnetic ones included. The values in HSE06-D3(BJ), rev-vdW-DF2, RPBE and ωB97M-V are such single points on r²SCAN+rVV10's structures, and not those methods' own minima or saddles. RPBE has no dispersion term, so can put a state that dispersion binds, as it does a large adsorbed molecule, far too high.", "search": "Paths were searched with the potential PET-MAD (PET-MAD-S 1.6, learned from r²SCAN without spin), with D3(BJ) added. From 1 choice of reacting atoms it relaxed 112 poses with the bonds half made, tried to climb from 16 of them to saddles, and drove the bonds from 10 other starts, and found 11 paths, repeats included. 2 of the lowest paths were then tried in DFT. The record gives one that runs downhill from the gas if there is one, and otherwise the lowest, preferring those without side reactions. Each saddle has a negative curvature in DFT, and was followed down on both sides. A lower path, or another reaction altogether, may exist. Any barrier between the gas and the path's start wasn't searched for in DFT. Beside those counts, a second search from 40 new starts, with another learned potential, offered DFT no further path. The lowest product was sought from poses of the whole gas, and then by 424 relaxations in another learned potential, with the fragments set down at random sites or as in like cases' products. DFT relaxed 3 of the forms that those searches gave. The times that are listed leave out those searches' runs on the potentials.", "zero_point_terms": "They are harmonic, from the vibrations of 14 atoms at and around the reacting bonds, with all the others held.", "warnings": "The optimiser's points go through the program's interface for dynamics, which can warn of a trajectory's energy whenever the search jumps to an unrelated structure. A real change of electronic state at a given structure shows against its single point, and is then listed as a doubt."}, "known_errors": ["This sort of step hasn't been checked against measurements. Where 17 saddles from the same search were set against experiments, mostly for small molecules on silicon and metals, r²SCAN+rVV10's energy from the gas was off by 0.38 eV on average (70% of their mean size), and too low in 16.", "In a random 44 steps with a whole barrier, a harder search from another seed moved that by a mean 0.04 eV (3%), and lowered no highest saddle by over 0.05 eV, but in two it found only a barrier 0.3 or 0.5 eV (5 or 48%) higher. Of eight with a partial or stray path, it lowered one by 1.05 eV (75% of those barriers' mean). Of 11 with no barrier, it gave a saddle in one. ", "Energies are electronic ones, extrapolated to no smearing, with no zero-point, thermal or entropy terms and no spin–orbit coupling. They hold for this slab and coverage, and the slab's size wasn't varied for this case.", "The usual search tries only some starts, at nearby pairs of sites, so for a dissociation it can miss a much easier route, such as an attack from another side or by a farther atom."], "doubts": ["Some of these results are doubtful; see the notes after them."], "reacting_bonds": {"mechanism_searched": "One C–F bond parts. The halves were drawn towards open atoms of the surface, but are free to end anywhere, or to part further.", "site_and_mechanism": "with F drawn to Ti and C to O", "bonds_to_break": ["F130–C127"], "pairs_that_the_search_drew_together": ["Ti97–F130", "O121–C127"]}, "outcome": "One saddle was found on the path.", "values": [{"quantity": "barrier", "definition": "The energy of the saddle less that of the adsorbed complex. The path itself starts 0.19 eV above the latter, and no barrier between those two was calculated.", "eV": {"r²SCAN+rVV10": 1.54, "HSE06-D3(BJ)": 1.65, "rev-vdW-DF2": 1.43, "RPBE": 1.5, "ωB97M-V": 1.68}, "agreement": "The slab's 4 methods with dispersion span 0.25 eV, or 16% of r²SCAN+rVV10's value.", "zero_point_term_to_add_eV": {"r²SCAN+rVV10": -0.06}}, {"quantity": "saddle's energy from the gas", "definition": "The energy of the saddle less that of the reactants apart. It's negative where the saddle lies below the gas's level.", "eV": {"r²SCAN+rVV10": 0.72, "HSE06-D3(BJ)": 0.99, "rev-vdW-DF2": 0.82, "RPBE": 1.64, "ωB97M-V": 0.87}, "agreement": "The slab's 4 methods with dispersion agree on the sign, and span 0.27 eV, or 38% of r²SCAN+rVV10's value. RPBE, without dispersion, has the same sign as r²SCAN+rVV10.", "zero_point_term_to_add_eV": {"r²SCAN+rVV10": -0.01}}, {"quantity": "reverse barrier", "definition": "The energy of the saddle less that of the path's end.", "eV": {"r²SCAN+rVV10": 2.74, "HSE06-D3(BJ)": 2.84, "rev-vdW-DF2": 2.59, "RPBE": 2.51, "ωB97M-V": 2.9}, "agreement": "The slab's 4 methods with dispersion span 0.31 eV, or 11% of r²SCAN+rVV10's value.", "zero_point_term_to_add_eV": {"r²SCAN+rVV10": -0.04}}, {"quantity": "largest rise", "definition": "Each method's own largest rise from one state to a later one, between the reactants and the products, among the states that it calculated. In r²SCAN+rVV10 it's from the adsorbed complex to the saddle.", "eV": {"r²SCAN+rVV10": 1.54, "HSE06-D3(BJ)": 1.65, "rev-vdW-DF2": 1.43, "RPBE": 1.64, "ωB97M-V": 1.68}, "agreement": "The slab's 4 methods with dispersion span 0.25 eV, or 16% of r²SCAN+rVV10's value.", "zero_point_term_to_add_eV": {"r²SCAN+rVV10": -0.06}}, {"quantity": "adsorption energy", "definition": "The energy of the adsorbed complex less that of the reactants apart. It's negative where the gas binds, before it reacts. Only places near the reacting sites were searched.", "eV": {"r²SCAN+rVV10": -0.82, "HSE06-D3(BJ)": -0.65, "rev-vdW-DF2": -0.61, "RPBE": 0.14, "ωB97M-V": -0.81}, "agreement": "The slab's 4 methods with dispersion agree on the sign, and span 0.21 eV, or 26% of r²SCAN+rVV10's value. RPBE, without dispersion, has the opposite sign to r²SCAN+rVV10.", "zero_point_term_to_add_eV": {"r²SCAN+rVV10": 0.05}}, {"quantity": "reaction energy", "definition": "The energy of the path's end less that of the reactants apart. It's negative where the step releases energy. The product is the minimum in which this path ends, and may not be the lowest.", "eV": {"r²SCAN+rVV10": -2.02, "HSE06-D3(BJ)": -1.85, "rev-vdW-DF2": -1.77, "RPBE": -0.87, "ωB97M-V": -2.04}, "agreement": "The slab's 4 methods with dispersion agree on the sign, and span 0.27 eV, or 13% of r²SCAN+rVV10's value. RPBE, without dispersion, has the same sign as r²SCAN+rVV10.", "zero_point_term_to_add_eV": {"r²SCAN+rVV10": 0.03}}], "rate_constants": {"about": "log₁₀ of rates in s⁻¹ over one saddle at one site, by harmonic transition-state theory. Each takes its method's energies, and r²SCAN+rVV10's quantum vibrations of the atoms that the zero-point terms cover, with those under 50 cm⁻¹ raised to that. The spread is that of the methods with dispersion. It isn't the whole error, since tunnelling, other paths, anharmonic motion and the other atoms' entropy are left out. None is given where a barrier is too low for the theory, or from a molecule that the method binds by under 3kT. They haven't been checked against measurements, and aren't rates of growth or etching.", "tables": [{"of": "From the gas over the saddle. It's for a free site and an ideal gas at 1 Torr, and holds while adsorbed molecules mostly desorb again. None is given where they would mostly fill the site.", "rates": [{"celsius": 25, "log10_per_second": {"r²SCAN+rVV10": null, "HSE06-D3(BJ)": -16.1, "rev-vdW-DF2": -13.2, "RPBE": -27.0, "ωB97M-V": null}}, {"celsius": 250, "log10_per_second": {"r²SCAN+rVV10": -6.0, "HSE06-D3(BJ)": -8.6, "rev-vdW-DF2": -7.0, "RPBE": -14.9, "ωB97M-V": -7.4}, "spread_in_decades": 2.6}, {"celsius": 600, "log10_per_second": {"r²SCAN+rVV10": -2.9, "HSE06-D3(BJ)": -4.4, "rev-vdW-DF2": -3.4, "RPBE": -8.2, "ωB97M-V": -3.7}, "spread_in_decades": 1.5}]}, {"of": "From the adsorbed complex over the saddle. The molecule can desorb instead, so this doesn't rank gases by how readily they react.", "rates": [{"celsius": 25, "log10_per_second": {"r²SCAN+rVV10": -12.7, "HSE06-D3(BJ)": -14.4, "rev-vdW-DF2": -10.8, "RPBE": null, "ωB97M-V": -15.0}, "spread_in_decades": 4.2}, {"celsius": 250, "log10_per_second": {"r²SCAN+rVV10": -1.8, "HSE06-D3(BJ)": -2.8, "rev-vdW-DF2": -0.7, "RPBE": null, "ωB97M-V": -3.1}, "spread_in_decades": 2.4}, {"celsius": 600, "log10_per_second": {"r²SCAN+rVV10": 4.1, "HSE06-D3(BJ)": 3.5, "rev-vdW-DF2": 4.8, "RPBE": null, "ωB97M-V": 3.3}, "spread_in_decades": 1.5}]}, {"of": "Backwards from the path's end over the saddle.", "rates": [{"celsius": 25, "log10_per_second": {"r²SCAN+rVV10": -33.0, "HSE06-D3(BJ)": -34.7, "rev-vdW-DF2": -30.4, "RPBE": -29.1, "ωB97M-V": -35.7}, "spread_in_decades": 5.3}, {"celsius": 250, "log10_per_second": {"r²SCAN+rVV10": -13.2, "HSE06-D3(BJ)": -14.1, "rev-vdW-DF2": -11.7, "RPBE": -10.9, "ωB97M-V": -14.7}, "spread_in_decades": 3.0}, {"celsius": 600, "log10_per_second": {"r²SCAN+rVV10": -2.6, "HSE06-D3(BJ)": -3.2, "rev-vdW-DF2": -1.7, "RPBE": -1.2, "ωB97M-V": -3.5}, "spread_in_decades": 1.8}]}]}, "notes": ["A separate search over sites and conformers found no product of this equation alone that lies more than 0.05 eV below this path's."], "states": {"about": "All of these are r²SCAN+rVV10's, unless a key names another method. An atom's number is its place in the cell, and a bonded neighbour is any atom within about 1.3 times the sum of the covalent radii, which at a saddle can be a mere contact. Energies count from the surface before the step, with any arriving gas far away. An imaginary wavenumber is from DFT's curvature along a direction that the optimiser's model gave, so its size is a lower limit. Stiff vibrations are the harmonic ones above 1300 cm⁻¹, of the atoms around the reacting bonds alone. A slab's gap and edges are those of the whole thin slab at its k-points, surface states and underside included, so they aren't the material's own. Those points omit Γ, so they can overstate even the slab's gap, and serve only to compare states. Where a molecule has no bound empty level, its LUMO is a state of its box. The dipole is the whole cell's, and is positive where its positive end is on top.", "in_order": [{"state": "the surface before the step", "is": "a minimum", "bonded_neighbours_Å": {"Ti97": "O85 1.80, O109 1.94, O118 1.94, O114 1.94, O117 1.94", "O121": "Ti108 1.82, Ti103 1.82"}, "bader_charges_e": {"Ti97": 2.33, "O121": -1.04}, "gap_eV": {"r²SCAN+rVV10": 2.38, "HSE06-D3(BJ)": 3.51}, "band_edges_from_the_vacuum_eV": {"r²SCAN+rVV10": {"highest_filled": -7.6, "lowest_empty": -5.22}, "HSE06-D3(BJ)": {"highest_filled": -8.33, "lowest_empty": -4.82}}, "dipole_e_Å": -0.52}, {"state": "the arriving gas", "is": "a molecule of CH₂F₂", "lengths_Å": {"F130–C127": 1.36}, "stiff_vibrations_per_cm": [1451, 1527, 3032, 3103], "bonded_neighbours_Å": {"C127": "H129 1.09, H128 1.09, F130 1.36, F131 1.36", "F130": "C127 1.36"}, "bader_charges_e": {"C127": 1.25, "F130": -0.67}, "homo_lumo_gap_eV": {"r²SCAN+rVV10": 8.46, "HSE06-D3(BJ)": 9.2}}, {"state": "the adsorbed complex", "is": "a minimum off the path, the lowest that was found with the gas whole, which may lie at another site", "energy_eV": -0.82, "lengths_Å": {"F130–C127": 1.38, "F131–Ti102": 2.44, "F130–Ti97": 2.45}, "stiff_vibrations_per_cm": [1437, 1514, 3096, 3192], "bonded_neighbours_Å": {"Ti97": "O85 1.81, O114 1.93, O117 1.93, O109 1.95, O118 1.95, F130 2.45", "Ti102": "O90 1.81, O114 1.93, O117 1.93, O116 1.95, O113 1.95, F131 2.44", "C127": "H128 1.09, H129 1.09, F131 1.38, F130 1.38", "F130": "C127 1.38, Ti97 2.45", "F131": "C127 1.38, Ti102 2.44"}, "bader_charges_e": {"Ti97": 2.34, "Ti102": 2.34, "C127": 1.14, "F130": -0.68, "F131": -0.68, "sum over the atoms from the gas": 0.01}, "gap_eV": {"r²SCAN+rVV10": 2.38, "HSE06-D3(BJ)": 3.52}, "dipole_e_Å": -0.06, "other_bonds_since_the_reactants": "Ti102–F131 formed"}, {"state": "the path's start", "is": "a minimum", "energy_eV": -0.63, "lengths_Å": {"F130–C127": 1.41, "Ti97–F130": 2.29, "O121–C127": 2.95}}, {"state": "the saddle", "is": "a saddle", "energy_eV": 0.72, "lengths_Å": {"F130–C127": 2.03, "Ti97–F130": 1.93, "O121–C127": 2.21}, "imaginary_wavenumber_per_cm": 314, "stiff_vibrations_per_cm": [1474, 3175, 3389], "bonded_neighbours_Å": {"Ti97": "O118 1.91, O117 1.91, O109 2.00, O114 2.00, O85 2.02, F130 1.93", "O121": "Ti103 1.88, Ti108 1.88", "C127": "H128 1.07, H129 1.07, F131 1.28", "F130": "Ti97 1.93"}, "bader_charges_e": {"Ti97": 2.39, "O121": -1.08, "C127": 0.92, "F130": -0.65, "sum over the atoms from the gas": 0.02}, "gap_eV": {"r²SCAN+rVV10": 2.4, "HSE06-D3(BJ)": 3.54}, "dipole_e_Å": -0.16}, {"state": "the path's end", "is": "a minimum", "energy_eV": -2.02, "lengths_Å": {"F130–C127": 4.26, "Ti97–F130": 1.76, "O121–C127": 1.33}, "stiff_vibrations_per_cm": [1391, 1511, 3052, 3137], "bonded_neighbours_Å": {"Ti97": "F130 1.76, O118 1.95, O117 1.95, O109 1.97, O114 1.97, O85 2.27", "O121": "C127 1.33, Ti103 2.11, Ti108 2.11", "C127": "H128 1.09, H129 1.09, O121 1.33, F131 1.52", "F130": "Ti97 1.76"}, "bader_charges_e": {"Ti97": 2.4, "O121": -1.27, "C127": 1.08, "F130": -0.6, "sum over the atoms from the gas": -0.02}, "gap_eV": {"r²SCAN+rVV10": 2.4, "HSE06-D3(BJ)": 3.57}, "dipole_e_Å": -0.39, "other_bonds_since_the_reactants": "Ti100–F131 formed, and O85–Ti97 parted"}]}, "structures": {"about": "Positions in Å of the reacting groups and the atoms that hold them, with the vacuum along +z. The minima and saddles are r²SCAN+rVV10's. The slab is periodic in its plane, so two bonded atoms may be printed a cell apart.", "the path's start": "O85 3.32 10.46 12.87; Ti97 3.33 10.44 14.71; Ti100 -0.50 15.68 14.64; Ti103 2.60 13.94 14.99; Ti108 0.22 12.19 14.99; O109 3.81 12.31 14.95; O114 1.40 10.55 14.95; O117 2.85 8.57 14.92; O118 5.26 10.34 14.92; O121 1.42 13.05 16.07; C127 2.79 11.25 17.97; H128 1.71 11.18 17.85; H129 3.19 12.24 17.80; F130 3.36 10.40 16.99; F131 3.17 10.76 19.15", "the saddle": "O85 3.34 10.44 12.88; Ti97 3.41 10.33 14.90; Ti100 -0.49 15.66 14.63; Ti103 2.62 13.95 14.94; Ti108 0.20 12.18 14.94; O109 3.81 12.29 14.98; O114 1.42 10.54 14.98; O117 2.84 8.51 14.85; O118 5.32 10.33 14.85; O121 1.39 13.09 16.08; C127 2.36 11.77 17.56; H128 1.59 11.17 17.11; H129 3.16 12.32 17.11; F130 3.48 10.24 16.82; F131 2.27 11.89 18.83", "the path's end": "O85 3.33 10.45 12.85; Ti97 3.36 10.41 15.11; Ti100 -0.43 15.58 14.72; Ti103 2.76 13.99 14.80; Ti108 0.13 12.06 14.80; O109 3.80 12.32 14.93; O114 1.41 10.56 14.93; O117 2.85 8.54 14.91; O118 5.29 10.33 14.91; O121 1.30 13.22 16.11; C127 0.84 13.84 17.20; H128 0.14 13.25 17.78; H129 1.62 14.33 17.78; F130 3.35 10.42 16.87; F131 -0.03 15.04 16.82"}, "notes_on_the_results": {"doubts": ["Binding on this face swings with the number of layers. On the bare slab, split water is bound about 0.1 eV (8%) more strongly than the mean for six and seven layers, and NH₃ within 2% of it. The slab's highest filled level lies in its lower half, about 0.3 eV inside the upper half's gap."]}, "run_times": ["search for the step's paths with the learned potential PET-MAD and D3(BJ) (131 atoms): 1,147 s on 16 vCPUs (Intel Xeon).", "starts for a second search with the learned potential PET-MAD and D3(BJ) (131 atoms): 329 s on 8 vCPUs (AMD EPYC).", "searches for saddles and their ends with a learned potential, and not DFT (131 atoms): 35 s on one shared H100.", "r²SCAN+rVV10 relaxation, with the learned potential PET-MAD choosing the steps, 6 runs (126 to 131 atoms): 117 to 183 s each on 16 vCPUs (AMD EPYC 9755, Intel Xeon, Intel Xeon 6975P-C).", "r²SCAN+rVV10 single point, with a search for lower electronic states, 9 runs (126 to 131 atoms): 248 to 447 s each on 16 vCPUs (AMD EPYC, AMD EPYC 9755, Intel Xeon, Intel Xeon 6975P-C).", "r²SCAN+rVV10 relaxation of a molecule in the DFT code, with the learned potential PET-MAD choosing the steps (5 atoms): 29 s on 8 vCPUs (AMD EPYC).", "r²SCAN+rVV10 single point of a molecule in the DFT code, with a search for lower electronic states (5 atoms): 26 s on 8 vCPUs (AMD EPYC).", "r²SCAN+rVV10 search for saddles and their ends in the DFT code, with the learned potential PET-MAD choosing the steps (131 atoms): 1,053 s on 16 vCPUs (AMD EPYC).", "rev-vdW-DF2 single point of a molecule in the DFT code, with a search for lower electronic states (5 atoms): 11 s on 8 vCPUs (AMD EPYC).", "RPBE single point of a molecule in the DFT code, with a search for lower electronic states (5 atoms): 7 s on 8 vCPUs (AMD EPYC).", "HSE06-D3(BJ) single point of a molecule in the DFT code, with a search for lower electronic states (5 atoms): 12 s on 8 vCPUs (AMD EPYC).", "ωB97M-V single point of a molecule in the DFT code, with a search for lower electronic states (5 atoms): 35 s on 8 vCPUs (AMD EPYC).", "rev-vdW-DF2 single point, with a search for lower electronic states (126 atoms): 541 s on 16 vCPUs (Intel Xeon).", "RPBE single point, with a search for lower electronic states (126 atoms): 94 s on 16 vCPUs (AMD EPYC).", "HSE06-D3(BJ) single point, with a search for lower electronic states (126 atoms): 2,989 s on 16 vCPUs (Intel Xeon).", "ωB97M-V single point, with a search for lower electronic states (126 atoms): 7,978 s on 16 vCPUs (Intel Xeon).", "rev-vdW-DF2 single points on 3 structures in the DFT code, with a search for lower electronic states (131 atoms): 1,041 s on 16 vCPUs (Intel Xeon).", "RPBE single points on 3 structures in the DFT code, with a search for lower electronic states (131 atoms): 428 s on 16 vCPUs (Intel Xeon).", "HSE06-D3(BJ) single points on 3 structures in the DFT code, with a search for lower electronic states (131 atoms): 7,413 s on 16 vCPUs (Intel Xeon).", "a run of the DFT code that needed more memory (131 atoms): 1,450 s on 16 vCPUs (AMD EPYC).", "ωB97M-V single points on 3 structures in the DFT code, with a search for lower electronic states (131 atoms): 256 s on one H100.", "r²SCAN+rVV10 force constants by finite differences in the DFT code, 4 runs (126 to 131 atoms): 1,245 to 4,342 s each on 16 vCPUs (AMD EPYC, Intel Xeon).", "r²SCAN+rVV10 force constants by finite differences in the DFT code (5 atoms): 101 s on 8 vCPUs (AMD EPYC)."]}